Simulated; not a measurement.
{"material": "amorphous SiO₂/largely crystalline HfO₂ with an oxide layer of 50% Be and 50% La, at 3.6×10¹⁴ cations/cm²", "family": "thinner and thicker dipole layers between amorphous silica and largely crystalline hafnia", "design": {"dopant": "La", "codopant": "Be", "share": 50, "cations": 4}, "added_cations_1e14_per_cm2": {"Be": 1.81, "La": 1.81}, "method": "Learned potentials made this structure. NEP89 quenched the two films, and PET-MAD relaxed them, and then, with every mass set to 25 u, melted the middle of the stack at 5000 K, held it at 3200 K for 4.5 ps, cooled it to 1400 K in 9 ps and then to 100 K, and relaxed it. r²SCAN at 500 eV (PAW, Γ point, dipole correction) then relaxed it for up to 12 steps, towards 0.12 eV/Å. Atoms tagged 0 stayed where the potentials put them, and those tagged 2 moved as one body. The undoped stacks' and crystalline oxides' values were calculated beforehand in the DFT code, with the same PAW files. A threshold shift is the vacuum step of a blank, which is the same stack with a layer of HfO₂, less this stack's. The blank's layer has as many cations as this one. What HSE06 adds to the blank is taken from a blank with eight. No cell was tested for whether bonds still join the silica to the hafnia.", "check_against_measurements": "At this dose the method failed its check. With La, Al and Y, mean shifts from the blank were 0.165 V off, where predicting no shift gives 0.166, though the three came out in the measured order. From the stack with no layer, which wasn't the check's zero, they were 0.05 V off. The measured values were interpolated or scaled from other doses, and the other elements and quantities are unchecked at this one. No measured shift was compared for Be. Measured with La alone, in other stacks: −55 mV for each 10¹⁴/cm² (Suarez-Segovia et al., IEEE Electron Device Letters), and −0.35 V from a cap of unknown dose (Sato et al., VLSI Symposium 2008).", "limits": "There is no silicon channel, gate metal or fixed charge, and the layer was put at the interface by hand. The potentials have no explicit long-range electrostatics. PET-MAD's energies favour large dipoles more than r²SCAN's do, so it probably exaggerates differences between layers. The slab's free faces can set its gap. The melt's height is fixed by an assumed volume for each oxide, which the added thickness mostly repeats.", "note": "This is one small glass. Its step scatters from glass to glass by 0.6 to 1.2 V, depending on the layer, so only the mean of many is a prediction. A state's shares are as the DFT code divides it among the atoms, and another division would give other shares.", "zero_of_the_shifts": "The blank only adds HfO₂ to HfO₂, which should shift nothing, yet its vacuum step lies 0.21 ± 0.05 V from that of the stack with no layer, for an unknown cause. So the zero of these shifts is unsure by about that much, and those from the blank were mostly more negative than the measured ones.", "threshold_shift_of_all_cells_V": {"mean": -0.301, "standard_error": 0.077, "cells": 127, "mean_from_the_stack_with_no_layer": -0.089}, "r2SCAN": {"vacuum_step_hafnia_less_silica_eV": -0.23, "slab_gap_eV": 4.225, "highest_filled_state_shares": {"O": 0.94, "Si": 0.0, "Hf": 0.04, "La": 0.02, "Be": 0.0}, "lowest_empty_state_shares": {"O": 0.71, "Si": 0.25, "Hf": 0.02, "La": 0.01, "Be": 0.0}, "threshold_shift_V": -1.437, "largest_force_left_eV_per_angstrom": 0.061, "dopants": {"Be": {"effective_coordination_number": 3.42, "oxygen_bond_angstrom": 1.595, "share_of_its_oxygens_on_Si": 0.6, "share_of_its_oxygens_on_Hf": 0.6}, "La": {"effective_coordination_number": 3.45, "oxygen_bond_angstrom": 2.278, "share_of_its_oxygens_on_Si": 0.0, "share_of_its_oxygens_on_Hf": 0.86}}, "Si_O_Si_bridges": 46, "oxygens_on_one_Si": 4, "O_O_bonds": 0}, "structure_from_the_learned_potentials": {"cell_angstrom": [10.5, 10.5, 28.0], "elements": "O O O Si O O Si O O Si Si Si O O Si Si O Si O Si O Si Si Si O O Si O Si O O O Si Si O O Si O O Si O O Si O O O O O O O O O O Si O Si Si O O Si O O O O O O O O Si O O O O O O O Hf Hf Hf Hf Hf Hf O Hf O Hf O O O O Hf O Hf O O O Hf O O Hf O O O O O O Hf Hf O O O O Hf Hf O O O O O O O O O O Hf O O O O O Hf Hf Hf Hf O Hf O Hf O O O O O Hf O O O O La O Be La Be", "tags": "100100001000001110111101111100100010100001000010111100110001100001110101211222212111111212221122221122111111212121212111212221212211222212121221111111111", "positions_angstrom": [[8.173, 7.969, 13.776], [1.394, 6.51, 7.657], [8.62, 4.161, 5.4], [0.353, 6.545, 11.295], [8.257, 10.079, 8.94], [5.277, 7.773, 5.872], [3.845, 8.242, 6.44], [9.301, 0.424, 6.838], [4.952, 8.338, 10.429], [4.896, 7.31, 9.15], [1.675, 0.043, 9.026], [8.517, 4.153, 8.528], [9.757, 8.275, 7.571], [2.667, 0.768, 7.988], [8.326, 10.075, 10.622], [6.976, 2.318, 11.258], [5.664, 2.574, 12.185], [6.628, 7.547, 6.726], [4.276, 5.933, 9.805], [2.55, 0.153, 12.072], [4.023, 2.173, 10.118], [7.433, 7.702, 12.39], [4.367, 3.67, 6.443], [4.538, 8.229, 12.0], [9.662, 10.346, 11.537], [9.958, 5.21, 11.61], [8.404, 4.94, 11.383], [0.088, 7.545, 12.483], [2.022, 5.938, 6.275], [6.277, 7.185, 8.292], [7.798, 8.595, 11.093], [3.202, 4.806, 6.308], [3.911, 0.792, 6.978], [8.727, 9.536, 7.489], [6.514, 2.68, 9.737], [3.847, 7.892, 8.044], [10.13, 0.234, 13.102], [3.892, 2.138, 6.02], [4.679, 3.568, 8.032], [0.535, 7.675, 8.378], [0.061, 2.708, 6.569], [8.053, 3.402, 11.792], [7.195, 4.681, 6.07], [7.486, 8.92, 6.658], [1.434, 8.998, 8.622], [0.747, 5.16, 5.558], [9.416, 1.541, 13.682], [3.81, 9.864, 6.197], [10.494, 7.166, 9.823], [7.339, 0.752, 11.184], [6.557, 9.819, 18.874], [3.52, 9.388, 12.476], [7.202, 4.192, 7.608], [10.064, 4.243, 6.22], [6.91, 3.591, 14.499], [3.41, 5.667, 11.166], [5.148, 2.332, 8.96], [7.341, 6.294, 6.009], [0.371, 0.977, 8.824], [4.14, 2.627, 11.655], [2.22, 0.064, 10.525], [2.702, 7.331, 5.685], [9.688, 4.899, 7.671], [8.979, 2.593, 8.644], [5.714, 4.137, 5.592], [1.862, 5.959, 11.052], [3.676, 4.186, 11.81], [8.145, 5.02, 9.805], [9.943, 1.676, 7.693], [3.411, 6.127, 15.207], [5.21, 1.019, 7.974], [4.016, 6.71, 12.274], [10.029, 0.856, 22.6], [5.913, 8.262, 12.904], [8.215, 1.752, 16.641], [1.28, 3.249, 20.584], [3.032, 4.666, 21.065], [1.28, 2.004, 22.172], [8.286, 7.248, 22.175], [8.22, 8.505, 18.467], [6.532, 4.667, 21.065], [1.2, 3.339, 18.474], [10.053, 9.522, 14.176], [6.882, 5.781, 17.321], [8.768, 6.788, 17.537], [1.142, 0.083, 18.185], [3.126, 4.119, 18.823], [8.291, 8.498, 20.593], [1.274, 0.346, 12.998], [1.282, 5.777, 20.785], [10.033, 9.912, 21.078], [1.283, 8.498, 20.592], [8.589, 2.92, 14.973], [6.392, 7.316, 18.489], [10.036, 8.545, 22.554], [3.031, 8.547, 22.548], [8.281, 2.001, 22.17], [3.029, 3.299, 22.54], [6.644, 4.468, 18.959], [3.189, 5.535, 16.97], [10.03, 3.297, 22.545], [4.78, 0.528, 20.781], [9.917, 9.622, 18.893], [9.993, 4.376, 18.977], [6.741, 1.969, 18.713], [6.377, 6.71, 15.616], [4.62, 8.564, 18.447], [5.07, 3.172, 18.471], [4.783, 5.781, 20.777], [9.808, 4.494, 14.762], [6.529, 3.298, 22.536], [2.99, 9.868, 18.898], [3.029, 9.915, 21.074], [6.572, 8.746, 15.211], [3.036, 6.104, 22.593], [1.224, 4.875, 17.018], [8.283, 0.525, 20.786], [1.075, 9.806, 16.434], [5.073, 4.632, 16.99], [3.361, 1.507, 12.501], [3.031, 0.858, 22.596], [7.851, 9.31, 16.625], [1.279, 0.526, 20.787], [4.778, 3.254, 20.582], [6.531, 9.916, 21.073], [10.421, 7.429, 15.311], [6.533, 6.104, 22.592], [7.42, 6.097, 12.041], [8.287, 3.249, 20.584], [8.284, 5.778, 20.781], [8.515, 2.937, 18.446], [6.596, 0.579, 17.094], [4.78, 2.004, 22.166], [4.784, 7.251, 22.171], [10.032, 6.102, 22.597], [10.033, 4.664, 21.07], [5.107, 9.174, 16.629], [1.283, 7.249, 22.176], [4.846, 1.646, 17.175], [6.534, 8.546, 22.545], [2.058, 1.79, 17.48], [4.782, 8.503, 20.589], [6.529, 0.858, 22.594], [10.039, 5.7, 16.257], [3.659, 3.172, 14.926], [10.261, 1.832, 18.526], [3.439, 7.076, 18.09], [8.382, 4.325, 16.864], [3.433, 1.196, 15.447], [6.213, 0.22, 15.054], [0.24, 8.976, 15.487], [5.038, 4.836, 14.277], [9.849, 7.941, 13.812]]}, "structure_after_r2SCAN": {"cell_angstrom": [10.5, 10.5, 28.0], "elements": "O O O Si O O Si O O Si Si Si O O Si Si O Si O Si O Si Si Si O O Si O Si O O O Si Si O O Si O O Si O O Si O O O O O O O O O O Si O Si Si O O Si O O O O O O O O Si O O O O O O O Hf Hf Hf Hf Hf Hf O Hf O Hf O O O O Hf O Hf O O O Hf O O Hf O O O O O O Hf Hf O O O O Hf Hf O O O O O O O O O O Hf O O O O O Hf Hf Hf Hf O Hf O Hf O O O O O Hf O O O O La O Be La Be", "tags": "100100001000001110111101111100100010100001000010111100110001100001110101211222212111111212221122221122111111212121212111212221212211222212121221111111111", "positions_angstrom": [[8.36, 7.88, 13.614], [1.394, 6.51, 7.657], [8.62, 4.161, 5.4], [0.427, 6.483, 11.246], [8.257, 10.079, 8.94], [5.277, 7.773, 5.872], [3.845, 8.242, 6.44], [9.301, 0.424, 6.838], [4.973, 8.347, 10.412], [4.896, 7.31, 9.15], [1.675, 0.043, 9.026], [8.517, 4.153, 8.528], [9.757, 8.275, 7.571], [2.667, 0.768, 7.988], [8.35, 10.001, 10.608], [7.025, 2.245, 11.23], [5.729, 2.528, 12.172], [6.628, 7.547, 6.726], [4.324, 5.921, 9.794], [2.636, 0.135, 12.039], [4.04, 2.196, 10.128], [7.496, 7.611, 12.311], [4.367, 3.67, 6.443], [4.6, 8.21, 11.991], [9.707, 10.22, 11.494], [9.965, 5.209, 11.608], [8.431, 4.879, 11.364], [0.317, 7.521, 12.416], [2.022, 5.938, 6.275], [6.277, 7.185, 8.292], [7.822, 8.497, 11.002], [3.202, 4.806, 6.308], [3.911, 0.792, 6.978], [8.727, 9.536, 7.489], [6.537, 2.62, 9.718], [3.847, 7.892, 8.044], [10.22, 0.126, 13.042], [3.892, 2.138, 6.02], [4.679, 3.568, 8.032], [0.535, 7.675, 8.378], [0.061, 2.708, 6.569], [8.134, 3.32, 11.702], [7.195, 4.681, 6.07], [7.486, 8.92, 6.658], [1.434, 8.998, 8.622], [0.747, 5.16, 5.558], [9.529, 1.458, 13.566], [3.81, 9.864, 6.197], [10.506, 7.12, 9.799], [7.371, 0.675, 11.189], [6.945, 9.675, 18.75], [3.648, 9.418, 12.474], [7.202, 4.192, 7.608], [10.064, 4.243, 6.22], [7.21, 3.557, 14.393], [3.444, 5.644, 11.146], [5.148, 2.332, 8.96], [7.341, 6.294, 6.009], [0.371, 0.977, 8.824], [4.199, 2.63, 11.671], [2.301, 0.04, 10.492], [2.702, 7.331, 5.685], [9.688, 4.899, 7.671], [8.979, 2.593, 8.644], [5.714, 4.137, 5.592], [1.888, 5.814, 10.934], [3.784, 4.195, 11.814], [8.153, 5.025, 9.794], [9.943, 1.676, 7.693], [3.772, 6.115, 15.152], [5.21, 1.019, 7.974], [3.975, 6.736, 12.235], [10.429, 0.697, 22.46], [5.999, 8.161, 12.858], [8.555, 1.634, 16.519], [1.68, 3.091, 20.444], [3.432, 4.508, 20.926], [1.68, 1.845, 22.032], [8.686, 7.09, 22.036], [8.594, 8.362, 18.335], [6.932, 4.509, 20.925], [1.583, 3.184, 18.335], [10.188, 9.438, 14.14], [7.25, 5.659, 17.182], [9.132, 6.654, 17.403], [1.517, -0.08, 18.034], [3.51, 3.956, 18.683], [8.691, 8.339, 20.453], [1.344, 0.275, 12.925], [1.682, 5.618, 20.645], [10.433, 9.754, 20.938], [1.683, 8.34, 20.452], [8.868, 2.87, 14.888], [6.765, 7.172, 18.354], [10.436, 8.386, 22.415], [3.431, 8.388, 22.408], [8.681, 1.843, 22.03], [3.43, 3.14, 22.401], [7.054, 4.323, 18.806], [3.554, 5.404, 16.871], [10.43, 3.139, 22.406], [5.181, 0.37, 20.642], [10.303, 9.465, 18.741], [10.382, 4.229, 18.826], [7.115, 1.828, 18.605], [6.723, 6.595, 15.486], [4.979, 8.399, 18.34], [5.457, 3.06, 18.346], [5.183, 5.622, 20.637], [10.159, 4.384, 14.619], [6.929, 3.139, 22.396], [3.37, 9.717, 18.755], [3.429, 9.756, 20.935], [6.866, 8.646, 15.134], [3.436, 5.945, 22.454], [1.6, 4.724, 16.872], [8.683, 0.366, 20.646], [1.424, 9.638, 16.284], [5.437, 4.529, 16.863], [3.403, 1.503, 12.486], [3.431, 0.7, 22.457], [8.187, 9.192, 16.502], [1.679, 0.368, 20.647], [5.179, 3.096, 20.442], [6.931, 9.757, 20.934], [10.674, 7.313, 15.17], [6.933, 5.946, 22.453], [7.397, 5.996, 12.019], [8.687, 3.09, 20.444], [8.684, 5.619, 20.642], [8.894, 2.799, 18.325], [6.954, 0.461, 17.007], [5.18, 1.846, 22.026], [5.184, 7.092, 22.032], [10.432, 5.944, 22.458], [10.433, 4.506, 20.93], [5.432, 9.046, 16.536], [1.683, 7.091, 22.037], [5.212, 1.54, 17.069], [6.934, 8.388, 22.406], [2.414, 1.629, 17.318], [5.182, 8.344, 20.45], [6.929, 0.699, 22.455], [10.408, 5.554, 16.132], [3.984, 3.134, 14.794], [10.634, 1.684, 18.386], [3.796, 6.907, 18.037], [8.766, 4.196, 16.724], [3.838, 1.122, 15.307], [6.484, 0.115, 14.952], [0.509, 8.851, 15.374], [5.346, 4.822, 14.149], [10.038, 7.857, 13.732]]}, "run_times": ["melt and quench of 2 cells with the learned potential PET-MAD, 64 runs (153 atoms): 1,815 to 4,744 s each on 4 vCPUs (AMD EPYC, Intel Xeon).", "r²SCAN relaxation, 127 runs (153 atoms): 96 to 649 s each on 16 vCPUs (AMD EPYC, Intel Xeon).", "HSE06 single point, 4 runs (153 atoms): 370 to 755 s each on 16 vCPUs (AMD EPYC, Intel Xeon)."]}